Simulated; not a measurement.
{"formula": "Mn3O2F4", "space_group": "P4_2/mnm", "property": "effective masses", "method": {"name": "r²SCAN+U without spin–orbit coupling or phonons, as the bare bands' conductivity masses, averaged over each edge's carriers at 300 K", "program": "The DFT code and BoltzTraP2 26.3.1"}, "notes": ["A carrier's mass is the harmonic mean over directions.", "The distance to the next band is the least at one k-point, among the states within 0.1 eV of the edge.", "The masses are averaged over magnetic domains.", "The moments are held in their order, which a real crystal may have lost at 300 K. Another order, even of nearly the same energy, can halve or double a heavy mass.", "These masses can depend strongly on the U, and with the same U two codes differed by a quarter in one of our tests. Real carriers in such a crystal may hop as small polarons, which are left out.", "The remaining notes are on the crystal's structure and ground state.", "In our tests on five chlorides and bromides, the gap in r²SCAN with a U was up to 1.5 eV too narrow. We have tested no fluoride, whose gap may be several eV too narrow.", "r²SCAN+U can choose the wrong magnetic order, or give one to a crystal that really has none."], "caution": "Some of these results are doubtful; see the notes after them.", "structure": {"cell": {"a": 4.809, "c": 9.223}, "sites": [["Mn", "2a", 0, 0, 0], ["Mn", "4e", 0, 0, 0.3504], ["O", "4f", 0.3162, 0.3162, 0], ["F", "8j", 0.3139, 0.3139, 0.3127]], "relaxed_in": "r²SCAN+U (U = 1.7 eV on Mn)", "starting_structure": "a calculated one from the Materials Project"}, "values": {"electron_mass_mₑ": 6.3, "electron_masses_by_direction_mₑ": {"in the ab plane": 6.4, "along c": 6.2}, "electron_density_of_states_mass_mₑ": 12, "effective_density_of_conduction_states_at_300_K_per_cm3": 1.1e+21, "distance_to_the_next_conduction_band_of_its_spin_eV": 0.0, "hole_mass_mₑ": 5.0, "hole_masses_by_direction_mₑ": {"in the ab plane": 6.3, "along c": 3.5}, "hole_density_of_states_mass_mₑ": 6.1, "effective_density_of_valence_states_at_300_K_per_cm3": 3.7e+20, "distance_to_the_next_valence_band_of_its_spin_eV": 0.04}, "ground_state": {"method": "r²SCAN+U", "program": "dft", "energy_above_hull_meV_per_atom": 30, "magnetic_order": "antiferromagnetic"}, "notes_on_the_results": {"notes": ["The gap of these bands, 1.79 eV, is well under HSE06's, 3.13, but HSE06 can overstate the gaps of such compounds, so either may be the nearer.", "The magnetic cell is twice as large as the crystal's primitive cell. That folds the bands, so the next band can be the same one, brought from another wavevector.", "The remaining notes are on the crystal's structure and ground state.", "In its magnetic order, a distortion shifts atoms by up to 0.02 Å, which is averaged out in the structure that is given."], "on_the_method": {"known_error": "We have no test on magnets or on bands as narrow as its electrons' and holes', whose masses depend strongly on the functional and the U, and whose real carriers often hop as small polarons."}}, "run_times": {"this_property": ["r²SCAN+U single point with band energies, 6 runs (36 atoms, 128 k-points, spin-polarised): from 35 s (bands at 1 k-point) to 2.9 min (bands at 320 k-points) on 16 vCPUs (AMD EPYC), summing to 11 min.", "BoltzTraP2, band interpolation and Boltzmann transport (36 atoms, 12 bands, 567 irreducible k-points): 7 s on 4 vCPUs (AMD EPYC).", "Together these used 3.0 vCPU-hours."]}}